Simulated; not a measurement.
{"formula": "La3CBr5", "space_group": "P-1", "property": "electric field gradients and quadrupole couplings", "method": {"name": "r²SCAN+rVV10", "program": "dft", "known_error": "In our tests on 74 crystals, 83 quadrupole couplings of various elements lay typically 10% from the measured ones, and within 25% four times in five, though small ones can be far off."}, "notes": ["The gradients are for atoms at rest. Vzz is the tensor's principal value of largest size. A coupling is the size of eQVzz/h, for the isotope's tabulated quadrupole moment Q (Stone, IAEA, INDC(NDS)-0833, 2021). A site's number counts its element's sites in the structure's order."], "caution": "Some of these results are doubtful; see the notes after them.", "structure": {"cell": {"a": 7.726, "b": 9.174, "c": 9.218, "alpha": 108.88, "beta": 98.2, "gamma": 106.72}, "sites": [["La", "2i", 0.0243, 0.2109, 0.414], ["La", "2i", 0.1139, 0.5422, 0.2643], ["La", "2i", 0.4, 0.6629, 0.7101], ["C", "2i", 0.0928, 0.536, 0.5479], ["Br", "2i", 0.098, 0.8756, 0.3191], ["Br", "2i", 0.1659, 0.2191, 0.1286], ["Br", "2i", 0.2629, 0.5832, 0.9718], ["Br", "2i", 0.3635, 0.9873, 0.7898], ["Br", "2i", 0.4531, 0.3185, 0.5858]], "relaxed_in": "r²SCAN+rVV10", "starting_structure": "a guess, made by putting other elements into another crystal's structure, and relaxing or resizing it with learned potentials"}, "values": {"sites": {"La1": {"Vzz_1e21_V_per_m2": -7.7, "asymmetry": 0.73, "isotope": "139La", "quadrupole_coupling_size_MHz": 38.4, "highest_NQR_line_MHz": 7.76}, "La2": {"Vzz_1e21_V_per_m2": -8.47, "asymmetry": 0.93, "isotope": "139La", "quadrupole_coupling_size_MHz": 42.2, "highest_NQR_line_MHz": 8.19}, "La3": {"Vzz_1e21_V_per_m2": -14.5, "asymmetry": 0.28, "isotope": "139La", "quadrupole_coupling_size_MHz": 72.2, "highest_NQR_line_MHz": 15.4}, "C": {"Vzz_1e21_V_per_m2": -2.34, "asymmetry": 0.03}, "Br1": {"Vzz_1e21_V_per_m2": 7.48, "asymmetry": 0.91, "Vzz_axis": "towards a neighbouring La", "isotope": "79Br", "quadrupole_coupling_size_MHz": 55.9, "highest_NQR_line_MHz": 31.6}, "Br2": {"Vzz_1e21_V_per_m2": -2.32, "asymmetry": 0.74, "Vzz_axis": "at 52° to its shortest bond (to La)", "isotope": "79Br", "quadrupole_coupling_size_MHz": 17.3, "highest_NQR_line_MHz": 9.4}, "Br3": {"Vzz_1e21_V_per_m2": -9.06, "asymmetry": 0.7, "Vzz_axis": "at 85° to its shortest bond (to La)", "isotope": "79Br", "quadrupole_coupling_size_MHz": 67.6, "highest_NQR_line_MHz": 36.5}, "Br4": {"Vzz_1e21_V_per_m2": -4.32, "asymmetry": 0.32, "Vzz_axis": "at 84° to its shortest bond (to La)", "isotope": "79Br", "quadrupole_coupling_size_MHz": 32.2, "highest_NQR_line_MHz": 16.4}, "Br5": {"Vzz_1e21_V_per_m2": 5.32, "asymmetry": 0.66, "Vzz_axis": "towards a neighbouring La", "isotope": "79Br", "quadrupole_coupling_size_MHz": 39.7, "highest_NQR_line_MHz": 21.3}}}, "ground_state": {"method": "r²SCAN+rVV10", "program": "dft", "energy_above_hull_meV_per_atom": 13, "magnetic_order": "none"}, "notes_on_the_results": {"notes": ["By Löwdin's projections, Br1's p orbital along the axis of Vzz holds 1.72 electrons, and the two across it 1.82 each on average; Br3's p orbital along the axis of Vzz holds 1.87 electrons, and the two across it 1.76 each on average; Br5's p orbital along the axis of Vzz holds 1.74 electrons, and the two across it 1.81 each on average. These counts move charge from anions to cations, so they compare only between sites with like neighbours, and to about 0.03 electron. In our tests an imbalance of under 0.2 electron followed the gradient poorly.", "Where the asymmetry is near 1, Vzz's sign and axis say little.", "The remaining notes are on the crystal's structure and ground state.", "The crystal lies 13 meV per atom above another structure of this formula, one from the Materials Project in space group C2/c.", "In r²SCAN+rVV10, a gap as narrow as this crystal's is often half the real one, or less."]}, "run_times": {"this_property": ["r²SCAN+rVV10 single point with electric field gradients (18 atoms, 80 k-points): 19 s on 16 vCPUs (Intel Xeon).", "r²SCAN+rVV10 single point (18 atoms, 80 k-points): 39 s on 16 vCPUs (Intel Xeon).", "Together these used 15 vCPU-minutes."]}}